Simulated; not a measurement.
{"property": "adsorption energy", "adsorbate": "ZnEt2", "adsorbate_name": "diethylzinc", "adsorbate_formula": "C4H10Zn", "surface": "bare Ag(111)", "series": ["Adsorption of ZnEt2 on the close-packed faces of bare metals, changing the metal"], "definition": "The energy of the slab with one adsorbate, less those of the relaxed clean slab and the free adsorbate, so that a negative one means binding. It has no zero-point, thermal or spin–orbit term.", "method": "Plane-wave PAW DFT, with a dipole correction and Gaussian smearing of 0.2 eV, extrapolated to none. r²SCAN+rVV10 relaxed the slabs at a cutoff of 570 eV with a shifted 2×2 mesh, and their energies are single points with a shifted 4×4 mesh. rev-vdW-DF2 and vdW-DF2 each relaxed the lowest structure and its references again, with no search of its own (so a looser form may be lower in it) and with the slab scaled to its own lattice, at 510 eV (570 for vdW-DF2). The free adsorbate is in a box, at Γ with 0.01 eV of smearing, relaxed from a conformer that the learned potential OrbMol chose. The DFT code's cutoffs are the middle of a smooth edge, and its single points have its search for lower electronic states. The slab's runs have no spin.", "slab": "The slab was cut from the bulk crystal, with 4 atomic layers. The lowest 2 are held at the bulk's places. Its cell has 64 Ag, and one adsorbate on one side, which is 0.87 per nm².", "search": "The learned potential PET-MAD with D3 and another learned potential proposed poses from 240 starts and 48 further moves. DFT took a few steps in 10 trials, and went on to relax 4. The search was for the whole molecule, and didn't look for its reactions, whose products may lie much lower. Starts were put in contact, so a barrier may lie between the gas and a structure here.", "known_errors": "Against 16 measured energies of NH₃ and small organic molecules on Cu, Ag, Au and Pt, r²SCAN+rVV10 failed our check. It missed them by 0.22 eV on average (31% of their mean), always binding too strongly, and changes between like cases by 0.22 eV (42%). The other methods' errors in the energies were 11% in rev-vdW-DF2, 34% in vdW-DF2 and 55% in RPBE (4 cases). None of those adsorbates had Zn. Against the RPA on its own structures, on Cu, Ru, Mo and TiN, r²SCAN+rVV10 bound molecules more strongly by 0.42 eV on average (44%, in 38 cases), and atoms and radicals by 0.45 eV (12%, in 17). rev-vdW-DF2 did so by 21% and 13%. In 70 random cases, two searches that were at least as thorough as this one differed by over 0.05 eV in five (by up to 1.2 eV, or about 50%), and in a sixth only one of them found a minimum with the molecule whole. So a lower structure is missed in a few per cent or more. In 25 cases, 1.3 to 2 times the area moved the energy by 0.02 eV on average (1%), and 0.19 at most. On ten metallic faces two more held layers moved CO's and O's energies by 0.06 eV on average (2%), and by 0.13 at most.", "adsorption_energy_eV": {"r²SCAN+rVV10": -0.99, "rev-vdW-DF2": -0.64, "vdW-DF2": -0.47}, "agreement": "The 3 functionals agree on the sign. They span 0.52 eV, or 53% of r²SCAN+rVV10's value.", "log10_of_the_desorption_rate_per_s": {"about": "Only an estimate, which takes the binding energy for the barrier. Its prefactor of 1e16 per second is assumed, and could be off by two or three powers of ten. Each 0.1 eV of error in the energy is about another, and r²SCAN+rVV10 mostly binds too strongly, so the true rate is probably higher, and may lie outside the range. A reaction may come first.", "150 °C": {"r²SCAN+rVV10": 4, "range_over_the_functionals": [4, 10]}, "300 °C": {"r²SCAN+rVV10": 7, "range_over_the_functionals": [7, 12]}}, "in_r²SCAN+rVV10": {"geometry": {"about": "A bond here is a distance within 0.4 Å of the sum of two covalent radii, or 0.3 Å with H.", "binding": "Its Zn is bonded to 2 Ag of the surface.", "bonds_to_the_surface": {"adsorbate Zn (which had bonds to 2 C) to surface Ag": {"ang": [2.71, 2.72], "bond_index_ICOBI": [0.07, 0.07]}}, "height_of_its_lowest_Zn_over_the_outermost_Ag_ang": 2.3, "its_most_changed_bonds_free_and_adsorbed_ang": {"Zn–C": [[1.93, 1.983], [1.93, 1.983]]}, "angles_free_and_adsorbed_deg": {"at its bonded Zn": [[179.8], [143.1]]}, "largest_move_in_the_slab_but_for_H_ang": {"Ag": 0.04}, "shortest_distance_to_its_periodic_images_ang": 4.97}, "parts_of_the_energy_eV": {"straining_the_slab": 0.01, "straining_the_adsorbate": 0.35, "between_its_periodic_images_without_the_slab": 0.0, "joining_the_two_in_those_shapes": -1.35}, "rVV10's_term_within_the_whole_eV": -0.53, "bader_charges_e": {"net_on_the_adsorbate's_atoms": -0.05, "at_its_closest_bonds_before_and_after": {"adsorbate Zn (which had bonds to 2 C)": [0.78, 0.7], "surface Ag": [-0.02, 0.01]}}, "dipole_of_the_free_adsorbate_debye": 0.04, "work_function_clean_and_covered_eV": [4.51, 4.17], "d_band_centre_of_the_clean_site_from_the_fermi_level_eV": {"Ag": -4.39}, "other_relaxed_structures": [{"binding": "Its Zn is bonded to 3 Ag of the surface, in a hollow with no atom of the next layer beneath it.", "closest_bonds": ["adsorbate Zn (which had bonds to 2 C) to surface Ag, 2.71 Å", "adsorbate Zn (which had bonds to 2 C) to surface Ag, 2.76 Å"], "energy_from_the_same_zero_eV": -0.96}], "structure": {"about": "In Å, from the slab's nearest atom, with z along the outward normal.", "cell_ang": [[11.53, 0.0, 0.0], [-5.765, 9.985, 0.0], [0.0, 0.0, 31.0]], "adsorbate": ["Zn 0.94 -1.13 2.28", "C 3.35 -2.39 3.36", "C 1.93 -2.73 2.91", "H 3.83 -3.23 3.87", "H 3.99 -2.13 2.51", "H 3.37 -1.54 4.04", "H 1.30 -3.02 3.77", "H 1.94 -3.62 2.27", "C 0.99 1.58 3.36", "C 0.01 0.50 2.91", "H 1.54 2.01 2.51", "H 0.49 2.41 3.87", "H 1.75 1.19 4.05", "H -0.55 0.10 3.76", "H -0.76 0.94 2.26"], "nearest_atoms_of_the_slab": ["Ag 0.00 0.00 0.00", "Ag 1.46 -2.52 0.00", "Ag 1.46 2.50 -0.03", "Ag 4.36 -2.51 -0.03", "Ag -1.44 2.50 -0.03", "Ag 2.90 -5.02 -0.03", "Ag 2.89 -0.01 -0.01", "Ag -2.89 -0.01 -0.02", "Ag 0.00 -5.02 -0.02", "Ag -1.43 -2.51 0.00", "Ag 5.77 -0.01 -0.01", "Ag 4.33 2.48 -0.01"]}}, "as_the_other_functionals_relaxed_it": {"rev-vdW-DF2": {"lattice_longer_by_percent": 0.8, "bond_from_its_Zn_to_Ag_ang": 2.79}, "vdW-DF2": {"lattice_longer_by_percent": 6.2, "binding": "No atom of it is within bonding distance of the surface, and it has no ordinary hydrogen bond.", "distance_from_its_Zn_to_Ag_ang": 3.54}}, "orbital_levels_from_the_vacuum_eV": {"about": "An empty level within 1.2 eV of the vacuum is left out.", "r²SCAN+rVV10": {"free_adsorbate": {"highest_filled": -5.64}}}, "runs_below": "They are those on the slab with its adsorbate, and any that ran out of memory. The references' had like inputs, and are left out with their warnings. The first steps were stopped after six on purpose, which the DFT code can call a failure.", "run_times": ["run in the DFT code that needed more memory: 34 s on 8 vCPUs (AMD EPYC).", "relaxations with a learned potential, and not DFT (79 atoms): 11 s on one shared H100.", "search for poses with the learned potential PET-MAD-S 1.6.0 and D3 (79 atoms): 1,031 s on 16 vCPUs (AMD EPYC).", "r²SCAN+rVV10 first steps from several poses in the DFT code, 3 runs (79 atoms): 611 to 2,420 s each on 8 vCPUs (AMD EPYC, Intel Xeon).", "r²SCAN+rVV10 relaxation, 4 runs (79 atoms): 190 to 998 s each on 8 vCPUs (AMD EPYC, Intel Xeon).", "r²SCAN+rVV10 single point, 4 runs (79 atoms): 408 to 1,809 s each on 16 vCPUs (AMD EPYC, Intel Xeon).", "rev-vdW-DF2 relaxation (79 atoms): 498 s on 8 vCPUs (AMD EPYC).", "rev-vdW-DF2 single point (79 atoms): 105 s on 16 vCPUs (Intel Xeon).", "vdW-DF2 relaxation (79 atoms): 675 s on 8 vCPUs (AMD EPYC).", "vdW-DF2 single point (79 atoms): 270 s on 16 vCPUs (Intel Xeon)."]}